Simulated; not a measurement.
{"formula": "Zr5TiN6", "space_group": "C2/m", "property": "plasma frequency and Fermi velocity", "method": {"name": "r²SCAN", "program": "The DFT code and BoltzTraP2 26.3.1", "known_error": "In our tests on 28 metals, its plasma frequencies missed the measured ones by 13% in the median and were mostly too high, most of all in the magnets Fe and FeSn, at 1.7 and 2.6 times the measured."}, "notes": ["BoltzTraP2 interpolated the bands from 9462 irreducible k-points. The sums over the Fermi surface are at 300 K, without spin–orbit coupling. The plasma frequency is Drude's, unscreened. All electrons are taken to have one mean free path λ, which isn't calculated. Correlations that make electrons heavier are left out."], "structure": {"cell": {"a": 5.563, "b": 9.625, "c": 5.55, "beta": 109.48}, "sites": [["Zr", "2a", 0, 0, 0], ["Zr", "4g", 0, 0.3351, 0], ["Zr", "4h", 0, 0.1663, 0.5], ["Ti", "2d", 0, 0.5, 0.5], ["N", "4i", 0.2547, 0, 0.7459], ["N", "8j", 0.245, 0.3363, 0.7448]], "relaxed_in": "r²SCAN", "starting_structure": "a calculated one from the Alexandria database"}, "values": {"plasma_frequency_eV": 7.44, "rms_fermi_velocity_1e5_m_per_s": 8.31, "resistivity_times_mean_free_path_1e-16_ohm_m2": 7.69, "lowest_plasma_frequency_eV": 7.32, "highest_plasma_frequency_eV": 7.6, "resistivity_times_mean_free_path_along_best_axis_1e-16_ohm_m2": 7.36, "resistivity_times_mean_free_path_along_worst_axis_1e-16_ohm_m2": 7.96}, "ground_state": {"method": "r²SCAN", "program": "dft", "energy_above_hull_meV_per_atom": 44, "magnetic_order": "none"}, "notes_on_the_results": {"notes": ["The plasma frequency is 7.60 eV at 2° from [101], 7.38 along b and 7.32 at 3° from [10−1], with a root mean square of 7.44. On their own k-mesh, these sums have 0.36 states per eV and atom at the Fermi level.", "The resistivity times λ is 7.36 × 10⁻¹⁶ Ω m² along [101], 7.78 along b and 7.96 along [10−1], with a harmonic mean of 7.69."]}, "run_times": {"this_property": ["r²SCAN single point with band energies, 16 runs (12 atoms, 288 k-points): from 12 s (bands at 320 k-points) to 65 s (bands at 1,104 k-points) on 16 vCPUs, summing to 7.0 min.", "BoltzTraP2, band interpolation and Boltzmann transport, 3 runs (12 atoms): from 11 s (6 bands, 165 irreducible k-points) to 16 s (6 bands, 1,233 irreducible k-points) on 4 vCPUs (Intel Xeon), summing to 41 s.", "BoltzTraP2, band interpolation and Boltzmann transport, 2 runs (12 atoms): 35 s (6 bands, 3,312 irreducible k-points) and 4.0 min (7 bands, 9,462 irreducible k-points) on 32 vCPUs (Intel Xeon).", "Together these used 4.4 vCPU-hours."]}}